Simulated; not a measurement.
{"formula": "Rh4Zn2InSn", "space_group": "P4/mmm", "property": "relaxed structure and formation energy", "method": {"name": "r²SCAN", "program": "dft", "known_error": "On alloys and other crystals with few anions or none in our tests, it missed measured formation enthalpies by 0.05 eV per atom and volumes by 1.5% on average. Its competing phases and elements may have used any of our builds. Put on one zero, their energies agreed within 0.13 meV per atom in nine of ten, but about one magnetic run in fifty ended in another state."}, "notes": ["A learned potential took the relaxation's first steps, and DFT finished it. No distortion of lower symmetry was looked for, except any that an order of spins or orbitals brings, so the crystal may be unstable against one.", "The values with spin–orbit coupling rest on a further run, with no atom moved. All the others leave it out.", "The hull is built from a list of measured and predicted phases of these elements, in the same method. Most of those were relaxed by a learned potential and then loosely by DFT, which in a few left the potential's cell as it was.", "In our tests the cohesive energies of 22 transition metals missed by 0.4 eV per atom on average, and a compound carries its elements' errors in proportion.", "The states at the Fermi level are averaged over about 0.1 eV.", "A label such as Zn1 counts that element's sites, in the structure's order.", "Our list of phases has no other structure of this formula, so none was compared.", "r²SCAN puts grey tin, the reference for Sn, about 0.1 eV per atom too far below white tin, the metal (against the real difference in Mehl et al., arXiv:2010.07168). So a metal's formation energy can be about 0.1 eV too high for each Sn atom, as our fit to measured intermetallics also finds, with a wide scatter. That changes its energy above the hull only where elemental Sn is a competing phase."], "values": {"formation_energy_eV_per_atom": -0.541, "energy_above_hull_meV_per_atom": 0, "cohesive_energy_eV_per_atom": 4.34, "band_gap_eV": 0.0, "states_at_fermi_level_per_eV_per_atom": 0.16, "unenhanced_sommerfeld_coefficient_mJ_per_K2_per_mol_of_atoms": 0.37, "density_g_per_cm3": 10.81, "volume_Å3_per_atom": 14.9, "magnetic_order": "none", "formation_energy_with_spin_orbit_eV_per_atom": -0.539, "band_gap_with_spin_orbit_eV": 0.0, "states_at_fermi_level_with_spin_orbit_per_eV_per_atom": 0.16, "dimensions_of_bonding": 3, "is_polar": false, "nearest_neighbours_Å": {"Rh–Sn": 2.67, "Rh–Zn": 2.67, "Rh–In": 2.7}, "neighbours": {"Rh": "4 Zn (2 at 2.67 and 2 at 2.70 Å), 2 Sn at 2.67 Å, 2 In at 2.70 Å and 6 Rh (1 at 3.05, 4 at 3.10 and 1 at 3.15 Å)", "Zn1": "8 Rh at 2.67 Å, 4 Sn at 3.10 Å and 2 In at 3.10 Å", "Zn2": "8 Rh at 2.70 Å, 4 In at 3.10 Å and 2 Sn at 3.10 Å", "In": "8 Rh at 2.70 Å and 6 Zn at 3.10 Å", "Sn": "8 Rh at 2.67 Å and 6 Zn at 3.10 Å"}, "lowest_mixture_of_other_formulas": [{"formula": "Rh3Zn2Sn", "space_group": "P-3m1", "share_of_atoms": 0.75, "formation_energy_eV_per_atom": -0.543, "structure_is_by_analogy": true}, {"formula": "RhIn", "space_group": "Pm-3m", "share_of_atoms": 0.25, "formation_energy_eV_per_atom": -0.515, "structure_is_from": "the Materials Project"}], "energy_above_that_mixture_meV_per_atom": -5}, "structure": {"cell": {"a": 4.383, "c": 6.207}, "sites": [["Rh", "4i", 0, 0.5, 0.246], ["Zn", "1a", 0, 0, 0], ["Zn", "1d", 0.5, 0.5, 0.5], ["In", "1b", 0, 0, 0.5], ["Sn", "1c", 0.5, 0.5, 0]], "relaxed_in": "r²SCAN", "before_relaxation": {"source": "a calculated one from the Open Quantum Materials Database", "space_group": "P4/mmm", "cell": {"a": 4.433, "c": 6.263}, "sites": [["Rh", "4i", 0, 0.5, 0.246], ["Zn", "1a", 0, 0, 0], ["Zn", "1d", 0.5, 0.5, 0.5], ["In", "1b", 0, 0, 0.5], ["Sn", "1c", 0.5, 0.5, 0]]}}, "notes_on_the_results": {"notes": ["The formation energy is relative to fcc Rh, hcp Zn, tetragonal In and grey Sn.", "No lower state came from starting with parallel spins."]}, "run_times": {"relaxation_and_ground_state": ["The learned potential PET-MAD, first guess at the structure, which DFT may not use (8 atoms): 11 s on 4 vCPUs (AMD EPYC).", "r²SCAN single point, 5 runs (8 atoms): from 6 s (256 k-points, light settings) to 17 s (720 k-points) on 4 vCPUs (AMD EPYC), summing to 51 s.", "r²SCAN relaxation (8 atoms, 288 k-points, 3 steps): 15 s on 4 vCPUs (AMD EPYC).", "r²SCAN single point with band energies (8 atoms, 392 k-points, bands at 186 k-points): 16 s on 4 vCPUs (AMD EPYC).", "r²SCAN single point with density of states (8 atoms, 245 k-points, 1,960-point k-mesh for the density of states): 12 s on 4 vCPUs (AMD EPYC).", "r²SCAN+SOC single point with density of states (8 atoms, 245 k-points, 1,960-point k-mesh for the density of states): 25 s on 16 vCPUs (AMD EPYC).", "Together these used 14 vCPU-minutes."]}}